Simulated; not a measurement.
{"formula": "LiV5Cl12", "space_group": "C2/m", "property": "band gap", "method": {"name": "HSE06, without phonons or spin–orbit coupling", "program": "dft", "known_error": "In our tests on 44 magnetic insulators of 3d metals, HSE06 missed the measured gap, mostly an edge of absorption, by 0.7 eV on average, and was usually too wide."}, "notes": ["Whether the gap is direct is left open, since the calculated cell is nearly 3 copies of a smaller one, whose bands it folds together.", "HSE06 can hold up moments and open a false gap in a compound that is really a metal, as many with one d electron or a mixed valence are.", "The remaining notes are on the crystal's structure and ground state.", "A non-collinear magnetic order, of which none was calculated, may be lower.", "r²SCAN+U+rVV10 can choose the wrong magnetic order, or give one to a crystal that really has none."], "caution": "Some of these results are doubtful; see the notes after them.", "values": {"band_gap_eV": 0.91, "gap_type": null, "least_direct_gap_eV": null, "sizes_of_the_largest_moments_within_atomic_spheres_μB": {"V": 2.49}}, "structure": {"cell": {"a": 6.171, "b": 10.734, "c": 11.778, "beta": 79.97}, "sites": [["Li", "2a", 0, 0, 0], ["V", "2d", 0, 0.5, 0.5], ["V", "4g", 0, 0.3342, 0], ["V", "4h", 0, 0.1666, 0.5], ["Cl", "4i", 0.2046, 0, 0.3799], ["Cl", "4i", 0.3852, 0, 0.8831], ["Cl", "8j", 0.2069, 0.3328, 0.3799], ["Cl", "8j", 0.1326, 0.1714, 0.117]], "relaxed_in": "r²SCAN+U+rVV10 (U = 1 eV on V)", "starting_structure": "a guess, made by putting other elements into another crystal's structure, and relaxing or resizing it with learned potentials"}, "ground_state": {"method": "r²SCAN+U+rVV10", "program": "dft", "energy_above_hull_meV_per_atom": 1, "band_gap_eV": 0.0, "magnetic_order": "ferrimagnetic", "kind_of_order_is_decided_in_this_method": false}, "notes_on_the_results": {"notes": ["HSE06's state is the lower of two that were found with the d or f orbitals filled differently, by 7 meV per atom.", "The structure was relaxed as a metal's, since r²SCAN+U+rVV10 leaves it no gap.", "The remaining notes are on the crystal's structure and ground state.", "The magnetic order is undecided, since the lowest states are too close to rank with confidence.", "The ground state's Fermi level lies about 0.1 eV below a gap of about 2.5 eV, with 1 hole between them for every 18 atoms.", "The crystal comes out as a metal with its U, which suits insulators: a U favours moments, and an order of charges or orbitals that would open a gap can be missed."]}, "run_times": {"this_property": ["HSE06 single point with band energies (18 atoms, 45 k-points, bands at 7 k-points, spin-polarised): 3.1 min on 16 vCPUs (Intel Xeon).", "HSE06 single point with band energies, 2 runs (18 atoms, 45 k-points, bands at 7 k-points, spin-polarised): 1.9 min each on 32 vCPUs (Intel Xeon).", "PBEsol+U single point, 2 runs (18 atoms, 9 k-points, spin-polarised): 20 to 27 s each on 4 vCPUs (Intel Xeon).", "PBEsol+U search for the lowest filling of the orbitals (18 atoms, 9 k-points, spin-polarised, light settings): 5.2 min on 4 vCPUs (Intel Xeon).", "Together these used 3.2 vCPU-hours."]}}